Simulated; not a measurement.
{"formula": "La4CoCu", "space_group": "P2_1/m", "property": "electric field gradients and quadrupole couplings", "method": {"name": "r²SCAN", "program": "dft", "known_error": "In our tests on 74 crystals, 83 quadrupole couplings of various elements lay typically 10% from the measured ones, and within 25% four times in five, though small ones can be far off."}, "notes": ["The gradients are for atoms at rest. Vzz is the tensor's principal value of largest size. A coupling is the size of eQVzz/h, for the isotope's tabulated quadrupole moment Q (Stone, IAEA, INDC(NDS)-0833, 2021). A site's number counts its element's sites in the structure's order.", "At La1, La2, La3 and Co, a coarser mesh of k-points may change the gradient by up to a quarter, or by 0.04 × 10²¹ V/m² where it is small.", "The remaining notes are on the crystal's structure and ground state.", "r²SCAN puts the magnetic metals Cr, Fe and Co too low in energy beside many of their compounds, so one that has been made can seem unstable, most of all where that element is among its competing phases."], "values": {"sites": {"La1": {"Vzz_1e21_V_per_m2": -9.0, "asymmetry": 0.64, "isotope": "139La", "quadrupole_coupling_size_MHz": 44.8, "highest_NQR_line_MHz": 9.19}, "La2": {"Vzz_1e21_V_per_m2": 15.7, "asymmetry": 0.04, "isotope": "139La", "quadrupole_coupling_size_MHz": 78.3, "highest_NQR_line_MHz": 16.8}, "La3": {"Vzz_1e21_V_per_m2": 11.5, "asymmetry": 0.14, "isotope": "139La", "quadrupole_coupling_size_MHz": 57.3, "highest_NQR_line_MHz": 12.3}, "Co": {"Vzz_1e21_V_per_m2": 7.7, "asymmetry": 0.76, "isotope": "59Co", "quadrupole_coupling_size_MHz": 78.2, "highest_NQR_line_MHz": 15.7}, "Cu": {"Vzz_1e21_V_per_m2": 4.55, "asymmetry": 0.34, "Vzz_axis": "at 43° to its shortest bond (to La)", "isotope": "63Cu", "quadrupole_coupling_size_MHz": 24.2, "highest_NQR_line_MHz": 12.3}}}, "structure": {"cell": {"a": 6.488, "b": 7.205, "c": 7.819, "beta": 109.78}, "sites": [["La", "2e", 0.0572, 0.25, 0.4045], ["La", "2e", 0.0445, 0.25, 0.8631], ["La", "4f", 0.4812, 0.0111, 0.2614], ["Co", "2e", 0.7482, 0.25, 0.5709], ["Cu", "2e", 0.7054, 0.25, 0.0549]], "relaxed_in": "r²SCAN", "starting_structure": "a calculated one from the Alexandria database"}, "ground_state": {"method": "r²SCAN", "program": "dft", "energy_above_hull_meV_per_atom": 63, "magnetic_order": "none"}, "notes_on_the_results": {"notes": ["By Löwdin's projections, Cu's d orbitals hold 9.69 electrons, and dxy + dx²−y² − (dxz + dyz)/2 − dz² is +0.02, with z along the axis of Vzz. These counts move charge from anions to cations, so they compare only between sites with like neighbours, and to about 0.03 electron. A positive imbalance makes Vzz more positive, but uneven p orbitals, which aren't counted, often outweigh it."]}, "run_times": {"this_property": ["r²SCAN single point with electric field gradients, 2 runs (12 atoms): 23 s (280 k-points) and 41 s (560 k-points) on 16 vCPUs (AMD EPYC).", "r²SCAN single point (12 atoms, 280 k-points): 34 s on 16 vCPUs (AMD EPYC).", "Together these used 26 vCPU-minutes."]}}